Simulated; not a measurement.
{"formula": "Sr2PtCu3Ga4", "space_group": "P-4m2", "property": "optical response and colour of a metal", "method": {"name": "r²SCAN", "program": "dft", "known_error": "In our tests on 21 metals, its reflectance near 633 nm missed the measured one by 4 percentage points in the median, but by 19 to 28 in copper, TiN and AuAl₂, and in an earlier test by 38 in VN."}, "notes": ["The spectrum is that of independent particles, without local fields or spin–orbit coupling. The free electrons' damping isn't calculated, but taken as 0.1 eV. The transitions between bands are smeared by 0.1 eV, and their lifetimes, which would smooth peaks and dips, are left out.", "A reflectance is a flat surface's at normal incidence, and the colour is that of its mirror reflection in daylight. They and ε are means over polarisations. The film is free-standing and has that mean ε, and the sunlight is AM1.5G. The sphere is far smaller than the wavelength, and a value for a range is a mean over photon energy.", "r²SCAN puts the filled d bands of Cu too high, so any transitions from them begin too low, in a true metal by some tenths of an eV.", "The lowest plasmon is taken as the first energy at which ε₁ rises through zero with an ε₂ under 2, or under 5 if that zero is sharp. The strongest peak of energy loss can lie far higher. Over 8 eV ε₁ often grazes zero, so the plasmon can be many eV wide, and another zero could have counted. Its energy hasn't been tested against measurement."], "values": {"unscreened_plasma_energy_of_free_electrons_eV": 5.32, "least_unscreened_plasma_energy_over_polarisations_eV": 3.68, "polarisation_of_plasmon_and_onset": "across c", "lowest_plasmon_eV": 12.8, "interband_onset_eV": null, "reflectance_percent": {"450 nm": 63, "550 nm": 70, "633 nm": 74, "650 nm": 74}, "permittivity_at_633_nm": {"ε1": -15, "ε2": 13}, "interband_ε2": {"0.5 eV": 81, "0.75 eV": 57, "1 eV": 37, "1.25 eV": 27, "1.5 eV": 21, "2 eV": 12, "3 eV": 4.9, "5 eV": 6.9}, "plasmonic_quality_−ε1/ε2_at_633_nm": 1.2, "colour_CIELAB": {"L*": 87, "a*": 1, "b*": 7, "C*": 7}, "sunlight_absorbed_by_an_opaque_piece_percent": 28, "daylight_through_a_10_nm_film_percent": 35, "width_of_hyperbolic_range_eV": 0.0, "absorption_of_a_small_sphere_in_water_um2_per_um3": {"400 to 700 nm": 30, "700 to 1350 nm": 3.8}, "mean_interband_ε2_from_800_to_2500_nm": 42}, "structure": {"cell": {"a": 4.25, "c": 10.499}, "sites": [["Sr", "2g", 0, 0.5, 0.2515], ["Pt", "1a", 0, 0, 0], ["Cu", "1b", 0.5, 0.5, 0], ["Cu", "2g", 0, 0.5, 0.6293], ["Ga", "1c", 0.5, 0.5, 0.5], ["Ga", "1d", 0, 0, 0.5], ["Ga", "2g", 0, 0.5, 0.8735]], "relaxed_in": "r²SCAN", "starting_structure": "a calculated one from the Alexandria database"}, "ground_state": {"method": "r²SCAN", "program": "dft", "energy_above_hull_meV_per_atom": 56, "magnetic_order": "none"}, "notes_on_the_results": {"notes": ["The free electrons' plasma energy is 5.32 eV (6.0 across c and 3.7 along c). The plasmon is given for light polarised across c, where the crystal conducts best. With the transitions between bands, the lowest plasmon lies at 12.80 eV, where that polarisation's ε₁ rises through zero and ε₂, with the free electrons' part, is 0.80.", "Up to 8 eV, the mean ε₂ of the transitions between bands has a local peak of 6.8 at 5.0 eV. For light polarised across c, the ε₂ of the transitions between bands is already over 1 at 0.3 eV, the lowest energy that is looked at, so no onset is given. A clear window, in which it stays under 1 just above the plasmon, is looked for only where the plasmon lies under 5 eV.", "At 633 nm, depending on the polarisation, it reflects 75% across c and 71% along c, a contrast of 5 points by the unrounded values.", "Between 0.5 and 5 eV, a small sphere of it in water absorbs with its most prominent peak at 3.00 eV, where its cross-section for each volume is 63 μm² per μm³ and ε is −2.3 + 3.7i for the polarisation that absorbs most. The sphere's plasmon needs ε₁ near −3.5 and a small ε₂.", "From 3.34 eV to 5.00 eV, ε₁ is negative for one polarisation and positive for another. But to count as hyperbolic it has to be larger in size than ε₂ in both, and no such range is 0.05 eV wide. Within that stretch it comes nearest at 3.56 eV, where ε is −2.2 + 4.8i across c and 1.7 + 3.7i along c."]}, "run_times": {"this_property": ["r²SCAN single point with independent-particle optics (10 atoms, 294 k-points, 147-point k-mesh for the optics, 149 bands, k·p interpolation between the k-points): 1.9 min on 4 vCPUs (AMD EPYC)."]}}